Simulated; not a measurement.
{"formula": "Hf3Pd4P4", "space_group": "Pm", "property": "relaxed structure and formation energy", "method": {"name": "r²SCAN", "program": "dft", "known_error": "On compounds other than oxides and halides in our tests, it missed measured formation enthalpies by 0.06 eV per atom and volumes by 1.6% on average. Its competing phases and elements may have used any of our builds. Put on one zero, their energies agreed within 0.13 meV per atom in nine of ten, but about one magnetic run in fifty ended in another state."}, "notes": ["A learned potential took the relaxation's first steps, and DFT finished it. No distortion of lower symmetry was looked for, except any that an order of spins or orbitals brings, so the crystal may be unstable against one.", "The values with spin–orbit coupling rest on a further run, with no atom moved. All the others leave it out.", "The hull is built from a list of measured and predicted phases of these elements, in the same method. Most of those were relaxed by a learned potential and then loosely by DFT, which in a few left the potential's cell as it was.", "In our tests the cohesive energies of 22 transition metals missed by 0.4 eV per atom on average, and a compound carries its elements' errors in proportion.", "The states at the Fermi level are averaged over about 0.1 eV.", "A label such as Hf1 counts that element's sites, in the structure's order.", "The formation energy is relative to hcp Hf, fcc Pd (ferromagnetic in r²SCAN, unlike the real metal; the moments lower that metal by about 10 meV per Pd atom) and black P (measured enthalpies usually start from red P or else from white P, which lies higher).", "Our list of phases has no other structure of this formula, so none was compared."], "values": {"formation_energy_eV_per_atom": -1.001, "energy_above_hull_meV_per_atom": 10, "cohesive_energy_eV_per_atom": 5.46, "band_gap_eV": 0.0, "states_at_fermi_level_per_eV_per_atom": 0.09, "unenhanced_sommerfeld_coefficient_mJ_per_K2_per_mol_of_atoms": 0.21, "density_g_per_cm3": 9.88, "volume_Å3_per_atom": 16.58, "magnetic_order": "none", "formation_energy_with_spin_orbit_eV_per_atom": -0.997, "band_gap_with_spin_orbit_eV": 0.0, "states_at_fermi_level_with_spin_orbit_per_eV_per_atom": 0.09, "dimensions_of_bonding": 3, "is_polar": true, "nearest_neighbours_Å": {"Pd–P": 2.38, "Hf–P": 2.55}, "neighbours": {"Hf1": "5 P (1 at 2.55, 2 at 2.62 and 2 at 2.79 Å), 6 Pd at 2.93 to 3.08 Å and 2 Hf at 3.39 and 3.45 Å", "Hf2": "5 P (1 at 2.66, 2 at 2.69 and 2 at 2.76 Å), 6 Pd (1 at 2.91, 4 at 2.94 and 1 at 3.13 Å) and 4 Hf (2 at 3.37, 1 at 3.39 and 1 at 3.45 Å)", "Hf3": "5 P (2 at 2.65, 1 at 2.73 and 2 at 2.78 Å), 6 Pd at 2.86 to 3.08 Å and 2 Hf at 3.37 Å", "Pd1": "4 P (1 at 2.41, 2 at 2.47 and 1 at 2.72 Å), 2 Pd at 2.80 Å and 4 Hf (3 at 2.91 and 1 at 3.08 Å) [PdP₄ tetrahedron, uneven bonds, angles 94 to 118°]", "Pd2": "4 P (1 at 2.38, 2 at 2.45 and 1 at 2.65 Å), 2 Pd at 2.83 Å and 4 Hf (2 at 2.95, 1 at 3.02 and 1 at 3.13 Å) [PdP₄ tetrahedron, uneven bonds, angles 95 to 120°]", "Pd3": "4 P (2 at 2.42, 1 at 2.45 and 1 at 2.63 Å), 2 Pd at 2.83 Å and 5 Hf (2 at 2.94, 2 at 3.01 and 1 at 3.08 Å) [PdP₄ tetrahedron, angles 93 to 118°]", "Pd4": "4 P (1 at 2.44, 2 at 2.48 and 1 at 2.65 Å), 2 Pd at 2.80 Å and 5 Hf (1 at 2.86, 2 at 2.93 and 2 at 2.94 Å) [PdP₄ tetrahedron, angles 95 to 116°]", "P1": "4 Pd (1 at 2.41, 2 at 2.42 and 1 at 2.65 Å) and 3 Hf (2 at 2.65 and 1 at 2.66 Å)", "P2": "4 Pd (1 at 2.38, 2 at 2.48 and 1 at 2.72 Å) and 3 Hf (1 at 2.55 and 2 at 2.78 Å)", "P3": "4 Pd (1 at 2.45, 2 at 2.47 and 1 at 2.65 Å) and 4 Hf (2 at 2.62 and 2 at 2.76 Å)", "P4": "4 Pd (1 at 2.44, 2 at 2.45 and 1 at 2.63 Å) and 5 Hf (2 at 2.69, 1 at 2.73 and 2 at 2.79 Å)"}, "lowest_mixture_of_other_formulas": [{"formula": "HfP", "space_group": "P6_3/mmc", "share_of_atoms": 0.509, "formation_energy_eV_per_atom": -1.437, "structure_is_from": "the Materials Project"}, {"formula": "Pd3P", "space_group": "Pnma", "share_of_atoms": 0.364, "formation_energy_eV_per_atom": -0.509, "structure_is_from": "the Materials Project"}, {"formula": "HfPd5P", "space_group": "P4/mmm", "share_of_atoms": 0.127, "formation_energy_eV_per_atom": -0.747, "structure_is_from": "Alexandria"}], "energy_above_that_mixture_meV_per_atom": 10}, "structure": {"cell": {"a": 6.479, "b": 3.777, "c": 7.454, "beta": 90.57}, "sites": [["Hf", "1a", 0, 0, 0], ["Hf", "1a", 0.4969, 0, 0.1454], ["Hf", "1b", 0.5706, 0.5, 0.5149], ["Pd", "1a", 0.3893, 0, 0.766], ["Pd", "1a", 0.8895, 0, 0.3927], ["Pd", "1b", 0.1832, 0.5, 0.2729], ["Pd", "1b", 0.6768, 0.5, 0.8882], ["P", "1a", 0.2929, 0, 0.4533], ["P", "1a", 0.8014, 0, 0.7022], ["P", "1b", 0.2755, 0.5, 0.9545], ["P", "1b", 0.7854, 0.5, 0.202]], "relaxed_in": "r²SCAN", "before_relaxation": {"source": "a calculated one from the Open Quantum Materials Database", "space_group": "Pm", "cell": {"a": 6.491, "b": 3.797, "c": 7.506, "beta": 90.66}, "sites": [["Hf", "1a", 0, 0, 0], ["Hf", "1a", 0.4976, 0, 0.1433], ["Hf", "1b", 0.571, 0.5, 0.5123], ["Pd", "1a", 0.3876, 0, 0.7632], ["Pd", "1a", 0.8903, 0, 0.3922], ["Pd", "1b", 0.184, 0.5, 0.2711], ["Pd", "1b", 0.6775, 0.5, 0.8857], ["P", "1a", 0.2931, 0, 0.4511], ["P", "1a", 0.8023, 0, 0.7013], ["P", "1b", 0.2761, 0.5, 0.9527], ["P", "1b", 0.7862, 0.5, 0.2]]}}, "notes_on_the_results": {"notes": ["Through its 5 P, Hf1 shares edges with 4 Hf and 6 Pd, and corners with 8 Hf (Hf–P–Hf 135 to 141°) and 8 Pd. Through its 5 P, Hf2 shares edges with 6 Hf and 6 Pd, and corners with 4 Hf (Hf–P–Hf 138 to 141°) and 8 Pd. Through its 5 P, Hf3 shares edges with 4 Hf and 6 Pd, and corners with 4 Hf (Hf–P–Hf 135 to 136°) and 8 Pd. Through its 4 P, Pd1 shares edges with 4 Hf and 2 Pd, and corners with 6 Hf and 8 Pd (Pd–P–Pd 100 to 129°). Through its 4 P, Pd2 shares edges with 4 Hf and 2 Pd, and corners with 8 Hf and 8 Pd (Pd–P–Pd 101 to 129°). Through their 4 P, Pd3 and Pd4 each share edges with 5 Hf and 2 Pd, and corners with 5 Hf and 8 Pd (Pd–P–Pd 99 to 129°).", "The relaxed crystal is itself among the listed phases, one from OQMD.", "No lower state came from starting with parallel spins.", "It has no gap, as the valence and conduction bands overlap, by at least 0.30 eV.", "With spin–orbit coupling it has no gap, as the valence and conduction bands overlap by at least 0.31 eV. Without it there is none, as they overlap by at least 0.30 eV. The two overlaps come from different k-points, so a change in them needn't all be the coupling's."]}, "run_times": {"relaxation_and_ground_state": ["The learned potential PET-MAD, first guess at the structure, which DFT may not use (11 atoms): 12 s on 4 vCPUs (Intel Xeon).", "r²SCAN single point, 5 runs (11 atoms): from 21 s (54 k-points, spin-polarised) to 84 s (480 k-points) on 4 vCPUs, summing to 4.4 min.", "r²SCAN relaxation (11 atoms, 210 k-points, 6 steps): 23 s on 16 vCPUs (Intel Xeon).", "r²SCAN single point with band energies (11 atoms, 240 k-points, bands at 334 k-points): 5 s on one H100 GPU.", "r²SCAN single point with band energies (11 atoms, 240 k-points, bands at 1,149 k-points): 94 s on 16 vCPUs (Intel Xeon Platinum 8259CL).", "r²SCAN single point with band energies, 2 runs (11 atoms, 240 k-points): 54 s (bands at 53 k-points) and 61 s (bands at 10 k-points) on 4 vCPUs (Intel Xeon).", "r²SCAN single point with density of states (11 atoms, 96 k-points, 768-point k-mesh for the density of states): 2.1 min on 4 vCPUs (Intel Xeon).", "r²SCAN+SOC single point with density of states (11 atoms, 96 k-points, 768-point k-mesh for the density of states): 5 s on one H100 GPU.", "r²SCAN+SOC single point with band energies (11 atoms, 96 k-points, bands at 15 k-points): 66 s on 4 vCPUs (AMD EPYC 9R45).", "Together these used 70 vCPU-minutes and 10 s of an H100."]}}